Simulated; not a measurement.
{"series": "Crystals in Fm-3m with 1 Sb and 1 X in the primitive cell: Hall coefficients", "what_changes": "the element X, and at times its site or the structure's type", "about": "These values are gathered from the members' own records, and the series may have further members that aren't given here. A pair of members is compared in the methods that have both. The methods disagree on it if two put it in opposite orders, each by more than any stated margin, and it's otherwise too close to tell if one is within that margin. Signs are counted likewise. A percentage is null where the mean size is within the margin. Agreement between methods doesn't show that they're right.", "quantities": [{"quantity": "the mean weak-field Hall coefficient at 295 K, for equal mean free paths, in 1e-10 m³/C", "methods_and_checks": ["Plane-wave PAW DFT, on perfect crystals at zero pressure, some of which may really be disordered, or stable only at another pressure or temperature. The main method is r²SCAN. Every method takes the main one's 0 K lattice. The transport is semiclassical, and the scattering isn't calculated: all states are assumed to have equal paths. The mean is a third of the Hall tensor's trace, and is negative for electrons. Our Hall coefficients missed their lab check, which was fixed beforehand for equal paths. In 15 nonmagnetic compounds at room temperature, two of them silicides and none an aluminide, the main method's differed from the measured ones by a median 59%, with one sign wrong, and 5 of 14 elements' signs were wrong too. For equal times the compounds' differed by 57%, with no sign wrong. With the phonons' own scattering they differed by 39%, with no sign wrong, in the 14 that gave a value. Most of the measurements are of films or were read off figures, and three doubtful ones were left out. Other studies of three of our worst misses, which we looked for only afterwards, differ from those used by up to tenfold and lie nearer to ours, so these figures may overstate our errors up to twofold."], "members": [{"member": "ScSb (Fm-3m)", "note": "Dispersion may matter to its structure, and was left out, so any weakly bound layers or chains may lie too far apart. The mean Hall coefficient's sign depends on the scattering: r²SCAN's for equal paths is the opposite of that for equal times and the phonons' own scattering in r²SCAN, PBEsol and RPBE, and so may be wrong. In r²SCAN its bands' parts of the mean Hall coefficient for equal paths nearly cancel, so unequal scattering could change even its sign.", "r²SCAN": -5.65, "PBEsol": -4.5, "LAK": -5.33, "HSE06": -6.53, "r²SCAN with spin–orbit coupling": -6.83}, {"member": "YSb (Fm-3m)", "note": "Dispersion may matter to its structure, and was left out, so any weakly bound layers or chains may lie too far apart. The mean Hall coefficient's sign depends on the scattering: r²SCAN's for equal paths is the opposite of that for equal times and the phonons' own scattering in r²SCAN, PBEsol and RPBE, and so may be wrong. In r²SCAN its bands' parts of the mean Hall coefficient for equal paths nearly cancel, so unequal scattering could change even its sign.", "r²SCAN": -11.1, "PBEsol": -7.47, "LAK": -10.6, "HSE06": -12.9, "r²SCAN with spin–orbit coupling": -18.9}, {"member": "SnSb (Fm-3m)", "note": "Dispersion may matter to its structure, and was left out, so any weakly bound layers or chains may lie too far apart.", "r²SCAN": -1.24, "PBEsol": -0.254, "LAK": -1.67, "HSE06": -1.32, "r²SCAN with spin–orbit coupling": -1.42}, {"member": "LaSb (Fm-3m)", "note": "Dispersion may matter to its structure, and was left out, so any weakly bound layers or chains may lie too far apart. In r²SCAN, LAK, HSE06 and r²SCAN with spin–orbit coupling its Fermi surface is small, so a slight shift of its bands or slight doping could change these values greatly. In r²SCAN its bands' parts of the mean Hall coefficient for equal paths nearly cancel, so unequal scattering could change even its sign.", "r²SCAN": -96.9, "PBEsol": -26.6, "LAK": -88.3, "HSE06": -48.1, "r²SCAN with spin–orbit coupling": -75.3}], "agreement": {"margin": 0.05, "all methods": {"on_each_member's_sign": {"agree": 4, "disagree": 0}, "on_each_pair's_order": {"agree": 6, "disagree": 0}}, "PBEsol against r²SCAN": {"on_each_member's_sign": {"agree": 4, "disagree": 0}, "on_each_pair's_order": {"agree": 6, "disagree": 0}, "mean_difference": 19.0, "mean_absolute_difference_as_percent_of_the_mean_size": 66.2, "mean_absolute_difference_in_changes_between_members_as_percent_of_their_mean_size": 72.0}, "LAK against r²SCAN": {"on_each_member's_sign": {"agree": 4, "disagree": 0}, "on_each_pair's_order": {"agree": 6, "disagree": 0}, "mean_difference": 2.25, "mean_absolute_difference_as_percent_of_the_mean_size": 8.6, "mean_absolute_difference_in_changes_between_members_as_percent_of_their_mean_size": 9.3}, "HSE06 against r²SCAN": {"on_each_member's_sign": {"agree": 4, "disagree": 0}, "on_each_pair's_order": {"agree": 6, "disagree": 0}, "mean_difference": 11.5, "mean_absolute_difference_as_percent_of_the_mean_size": 44.9, "mean_absolute_difference_in_changes_between_members_as_percent_of_their_mean_size": 52.2}, "r²SCAN with spin–orbit coupling against r²SCAN": {"on_each_member's_sign": {"agree": 4, "disagree": 0}, "on_each_pair's_order": {"agree": 6, "disagree": 0}, "mean_difference": 3.11, "mean_absolute_difference_as_percent_of_the_mean_size": 26.8, "mean_absolute_difference_in_changes_between_members_as_percent_of_their_mean_size": 30.5}}}, {"quantity": "the mean weak-field Hall coefficient at 295 K, for equal relaxation times, in 1e-10 m³/C", "methods_and_checks": ["Plane-wave PAW DFT, on perfect crystals at zero pressure, some of which may really be disordered, or stable only at another pressure or temperature. The main method is r²SCAN. Every method takes the main one's 0 K lattice. The transport is semiclassical, and the scattering isn't calculated: all states are assumed to have equal times. The mean is a third of the Hall tensor's trace, and is negative for electrons. Our Hall coefficients missed their lab check, which was fixed beforehand for equal paths. In 15 nonmagnetic compounds at room temperature, two of them silicides and none an aluminide, the main method's differed from the measured ones by a median 59%, with one sign wrong, and 5 of 14 elements' signs were wrong too. For equal times the compounds' differed by 57%, with no sign wrong. With the phonons' own scattering they differed by 39%, with no sign wrong, in the 14 that gave a value. Most of the measurements are of films or were read off figures, and three doubtful ones were left out. Other studies of three of our worst misses, which we looked for only afterwards, differ from those used by up to tenfold and lie nearer to ours, so these figures may overstate our errors up to twofold."], "members": [{"member": "ScSb (Fm-3m)", "note": "Dispersion may matter to its structure, and was left out, so any weakly bound layers or chains may lie too far apart. The mean Hall coefficient's sign depends on the scattering: r²SCAN's for equal paths is the opposite of that for equal times and the phonons' own scattering in r²SCAN, PBEsol and RPBE, and so may be wrong. In r²SCAN its bands' parts of the mean Hall coefficient for equal paths nearly cancel, so unequal scattering could change even its sign.", "r²SCAN": 7.35, "PBEsol": 2.08, "LAK": 5.79, "HSE06": 10.9, "r²SCAN with spin–orbit coupling": 2.07}, {"member": "YSb (Fm-3m)", "note": "Dispersion may matter to its structure, and was left out, so any weakly bound layers or chains may lie too far apart. The mean Hall coefficient's sign depends on the scattering: r²SCAN's for equal paths is the opposite of that for equal times and the phonons' own scattering in r²SCAN, PBEsol and RPBE, and so may be wrong. In r²SCAN its bands' parts of the mean Hall coefficient for equal paths nearly cancel, so unequal scattering could change even its sign.", "r²SCAN": 6.27, "PBEsol": 0.557, "LAK": 6.33, "HSE06": 8.0, "r²SCAN with spin–orbit coupling": -7.24}, {"member": "SnSb (Fm-3m)", "note": "Dispersion may matter to its structure, and was left out, so any weakly bound layers or chains may lie too far apart.", "r²SCAN": -1.79, "PBEsol": -1.33, "LAK": -1.87, "HSE06": -1.81, "r²SCAN with spin–orbit coupling": -1.84}, {"member": "LaSb (Fm-3m)", "note": "Dispersion may matter to its structure, and was left out, so any weakly bound layers or chains may lie too far apart. In r²SCAN, LAK, HSE06 and r²SCAN with spin–orbit coupling its Fermi surface is small, so a slight shift of its bands or slight doping could change these values greatly. In r²SCAN its bands' parts of the mean Hall coefficient for equal paths nearly cancel, so unequal scattering could change even its sign.", "r²SCAN": -227.0, "PBEsol": -61.7, "LAK": -189.0, "HSE06": -82.7, "r²SCAN with spin–orbit coupling": -91.2}], "agreement": {"margin": 0.05, "all methods": {"on_each_member's_sign": {"agree": 3, "disagree": 1}, "on_each_pair's_order": {"agree": 4, "disagree": 2}}, "PBEsol against r²SCAN": {"on_each_member's_sign": {"agree": 4, "disagree": 0}, "on_each_pair's_order": {"agree": 6, "disagree": 0}, "mean_difference": 38.7, "mean_absolute_difference_as_percent_of_the_mean_size": 72.9, "mean_absolute_difference_in_changes_between_members_as_percent_of_their_mean_size": 73.0}, "LAK against r²SCAN": {"on_each_member's_sign": {"agree": 4, "disagree": 0}, "on_each_pair's_order": {"agree": 5, "disagree": 1}, "mean_difference": 9.11, "mean_absolute_difference_as_percent_of_the_mean_size": 16.4, "mean_absolute_difference_in_changes_between_members_as_percent_of_their_mean_size": 16.7}, "HSE06 against r²SCAN": {"on_each_member's_sign": {"agree": 4, "disagree": 0}, "on_each_pair's_order": {"agree": 6, "disagree": 0}, "mean_difference": 37.4, "mean_absolute_difference_as_percent_of_the_mean_size": 61.7, "mean_absolute_difference_in_changes_between_members_as_percent_of_their_mean_size": 61.1}, "r²SCAN with spin–orbit coupling against r²SCAN": {"on_each_member's_sign": {"agree": 3, "disagree": 1}, "on_each_pair's_order": {"agree": 5, "disagree": 1}, "mean_difference": 29.2, "mean_absolute_difference_as_percent_of_the_mean_size": 63.8, "mean_absolute_difference_in_changes_between_members_as_percent_of_their_mean_size": 63.7}}}, {"quantity": "the mean weak-field Hall coefficient at 295 K, for the phonons' own scattering, in 1e-10 m³/C", "methods_and_checks": ["Plane-wave PAW DFT, on perfect crystals at zero pressure, some of which may really be disordered, or stable only at another pressure or temperature. The main method is r²SCAN. The linearised Boltzmann equation was solved at 295 K, at each functional's own 0 K lattice and without spin–orbit coupling, with harmonic phonons and their couplings from density-functional perturbation theory. It leaves out thermal expansion, anharmonicity, defects and all other scattering. The mean is a third of the Hall tensor's trace, and is negative for electrons. Our Hall coefficients missed their lab check, which was fixed beforehand for equal paths. In 15 nonmagnetic compounds at room temperature, two of them silicides and none an aluminide, the main method's differed from the measured ones by a median 59%, with one sign wrong, and 5 of 14 elements' signs were wrong too. For equal times the compounds' differed by 57%, with no sign wrong. With the phonons' own scattering they differed by 39%, with no sign wrong, in the 14 that gave a value. Most of the measurements are of films or were read off figures, and three doubtful ones were left out. Other studies of three of our worst misses, which we looked for only afterwards, differ from those used by up to tenfold and lie nearer to ours, so these figures may overstate our errors up to twofold."], "members": [{"member": "ScSb (Fm-3m)", "note": "Dispersion may matter to its structure, and was left out, so any weakly bound layers or chains may lie too far apart.", "r²SCAN": 4.17, "PBEsol": 3.87, "RPBE": 4.66}, {"member": "YSb (Fm-3m)", "note": "Dispersion may matter to its structure, and was left out, so any weakly bound layers or chains may lie too far apart. In r²SCAN the program puts the Hall tensor's numerical error at over 5%.", "r²SCAN": 2.29, "PBEsol": 6.01, "RPBE": 5.2}, {"member": "SnSb (Fm-3m)", "note": "Dispersion may matter to its structure, and was left out, so any weakly bound layers or chains may lie too far apart. In r²SCAN and RPBE the program warned that its phonons hadn't converged with their meshes.", "r²SCAN": -1.73, "PBEsol": -1.14, "RPBE": -1.26}, {"member": "LaSb (Fm-3m)", "note": "Dispersion may matter to its structure, and was left out, so any weakly bound layers or chains may lie too far apart. In r²SCAN, LAK, HSE06 and r²SCAN with spin–orbit coupling its Fermi surface is small, so a slight shift of its bands or slight doping could change these values greatly. In PBEsol the program puts the Hall tensor's numerical error at over 5%. In r²SCAN the resistivity hadn't converged with the scattering's mesh.", "r²SCAN": -208.0, "PBEsol": -5.01, "RPBE": -65.8}], "agreement": {"margin": 0.05, "all methods": {"on_each_member's_sign": {"agree": 4, "disagree": 0}, "on_each_pair's_order": {"agree": 5, "disagree": 1}}, "PBEsol against r²SCAN": {"on_each_member's_sign": {"agree": 4, "disagree": 0}, "on_each_pair's_order": {"agree": 5, "disagree": 1}, "mean_difference": 51.8, "mean_absolute_difference_as_percent_of_the_mean_size": 96.0, "mean_absolute_difference_in_changes_between_members_as_percent_of_their_mean_size": 95.7}, "RPBE against r²SCAN": {"on_each_member's_sign": {"agree": 4, "disagree": 0}, "on_each_pair's_order": {"agree": 5, "disagree": 1}, "mean_difference": 36.5, "mean_absolute_difference_as_percent_of_the_mean_size": 67.6, "mean_absolute_difference_in_changes_between_members_as_percent_of_their_mean_size": 66.8}}}, {"quantity": "the transverse magnetoresistance at 295 K, in 10 T and for a path of 10 nm, in %", "methods_and_checks": ["Plane-wave PAW DFT, on perfect crystals at zero pressure, some of which may really be disordered, or stable only at another pressure or temperature. The main method is r²SCAN. Every method takes the main one's 0 K lattice. The transport is semiclassical, and the scattering isn't calculated: all states are assumed to have equal paths. It's a mean over three axes at right angles, and has no lab check."], "members": [{"member": "ScSb (Fm-3m)", "note": "Dispersion may matter to its structure, and was left out, so any weakly bound layers or chains may lie too far apart.", "r²SCAN": 1.2, "PBEsol": 1.1, "LAK": 1.2, "HSE06": 1.4, "r²SCAN with spin–orbit coupling": 1.1}, {"member": "YSb (Fm-3m)", "note": "Dispersion may matter to its structure, and was left out, so any weakly bound layers or chains may lie too far apart.", "r²SCAN": 1.8, "PBEsol": 1.4, "LAK": 1.8, "HSE06": 2.0, "r²SCAN with spin–orbit coupling": 1.5}, {"member": "SnSb (Fm-3m)", "note": "Dispersion may matter to its structure, and was left out, so any weakly bound layers or chains may lie too far apart.", "r²SCAN": 0.92, "PBEsol": 1.1, "LAK": 0.81, "HSE06": 0.91, "r²SCAN with spin–orbit coupling": 0.88}, {"member": "LaSb (Fm-3m)", "note": "Dispersion may matter to its structure, and was left out, so any weakly bound layers or chains may lie too far apart. In r²SCAN, LAK, HSE06 and r²SCAN with spin–orbit coupling its Fermi surface is small, so a slight shift of its bands or slight doping could change these values greatly.", "r²SCAN": 8.2, "PBEsol": 3.8, "LAK": 8.4, "HSE06": 5.9, "r²SCAN with spin–orbit coupling": 3.8}], "agreement": {"margin": 0.01, "all methods": {"on_each_member's_sign": {"agree": 4, "disagree": 0}, "on_each_pair's_order": {"agree": 5, "disagree": 0, "too_close_to_tell": 1}}, "PBEsol against r²SCAN": {"on_each_member's_sign": {"agree": 4, "disagree": 0}, "on_each_pair's_order": {"agree": 5, "disagree": 0, "too_close_to_tell": 1}, "mean_difference": -1.18, "mean_absolute_difference_as_percent_of_the_mean_size": 41.9, "mean_absolute_difference_in_changes_between_members_as_percent_of_their_mean_size": 62.6}, "LAK against r²SCAN": {"on_each_member's_sign": {"agree": 4, "disagree": 0}, "on_each_pair's_order": {"agree": 6, "disagree": 0}, "mean_difference": 0.0225, "mean_absolute_difference_as_percent_of_the_mean_size": 2.6, "mean_absolute_difference_in_changes_between_members_as_percent_of_their_mean_size": 4.1}, "HSE06 against r²SCAN": {"on_each_member's_sign": {"agree": 4, "disagree": 0}, "on_each_pair's_order": {"agree": 6, "disagree": 0}, "mean_difference": -0.477, "mean_absolute_difference_as_percent_of_the_mean_size": 22.4, "mean_absolute_difference_in_changes_between_members_as_percent_of_their_mean_size": 34.4}, "r²SCAN with spin–orbit coupling against r²SCAN": {"on_each_member's_sign": {"agree": 4, "disagree": 0}, "on_each_pair's_order": {"agree": 6, "disagree": 0}, "mean_difference": -1.21, "mean_absolute_difference_as_percent_of_the_mean_size": 39.9, "mean_absolute_difference_in_changes_between_members_as_percent_of_their_mean_size": 59.2}}}]}